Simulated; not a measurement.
{"material": "amorphous SiO₂/largely crystalline HfO₂ with an oxide layer of 75% Pb and 25% Cs", "family": "dipole layers between amorphous silica and largely crystalline hafnia", "design": {"dopant": "Cs", "codopant": "Pb", "share": 75}, "added_cations_1e14_per_cm2": {"Cs": 1.81, "Pb": 5.44}, "method": "Learned potentials made this structure. NEP89 quenched the two films, and PET-MAD relaxed them, and then, with every mass set to 25 u, melted the middle of the stack at 5000 K, held it at 3200 K for 4.5 ps, cooled it to 1400 K in 9 ps and then to 100 K, and relaxed it. r²SCAN at 500 eV (PAW, Γ point, dipole correction) then relaxed it for up to 12 steps, towards 0.12 eV/Å. Atoms tagged 0 stayed where the potentials put them, and those tagged 2 moved as one body. The undoped stacks' and crystalline oxides' values were calculated beforehand in the DFT code, with the same PAW files. A threshold shift is the vacuum step of a blank, which is the same stack with a layer of HfO₂, less this stack's.", "check_against_measurements": "This method missed its check: for six elements, differences between mean shifts were 0.32 V off, where 0.25 was allowed and predicting no change gives 0.44. That supports a large change's direction, and not its size. The other quantities are unchecked. No measured shift was compared for Cs. No measured shift was compared for Pb.", "limits": "There is no silicon channel, gate metal or fixed charge, and the layer was put at the interface by hand. The potentials have no explicit long-range electrostatics. PET-MAD's energies favour large dipoles more than r²SCAN's do, so it probably exaggerates differences between layers. The slab's free faces can set its gap. The melt's height is fixed by an assumed volume for each oxide, which the added thickness mostly repeats.", "note": "This is one small glass. Its step scatters from glass to glass by 0.6 to 1.2 V, depending on the layer, so only the mean of many is a prediction. A state's shares are as the DFT code divides it among the atoms, and another division would give other shares.", "zero_of_the_shifts": "The blank only adds HfO₂ to HfO₂, which should shift nothing, yet its vacuum step lies 0.26 ± 0.05 V from that of the stack with no layer, for an unknown cause. So the zero of these shifts is unsure by about that much, and those from the blank were mostly more negative than the measured ones.", "threshold_shift_of_all_cells_V": {"mean": -1.32, "standard_error": 0.08, "cells": 127, "mean_from_the_stack_with_no_layer": -1.052}, "r2SCAN": {"vacuum_step_hafnia_less_silica_eV": -0.001, "slab_gap_eV": 3.247, "highest_filled_state_shares": {"O": 0.95, "Si": 0.0, "Hf": 0.05, "Pb": 0.0, "Cs": 0.0}, "lowest_empty_state_shares": {"O": 0.38, "Si": 0.05, "Hf": 0.02, "Pb": 0.54, "Cs": 0.0}, "threshold_shift_V": -1.857, "largest_force_left_eV_per_angstrom": 0.108, "dopants": {"Cs": {"effective_coordination_number": 7.72, "oxygen_bond_angstrom": 3.145, "share_of_its_oxygens_on_Si": 0.62, "share_of_its_oxygens_on_Hf": 0.5}, "Pb": {"effective_coordination_number": 2.74, "oxygen_bond_angstrom": 2.288, "share_of_its_oxygens_on_Si": 0.67, "share_of_its_oxygens_on_Hf": 0.39}}, "Si_O_Si_bridges": 43, "oxygens_on_one_Si": 10, "O_O_bonds": 0}, "structure_from_the_learned_potentials": {"cell_angstrom": [10.5, 10.5, 30.0], "elements": "O O Si O Si O O O O O Si Si O O O O O O O Si O O Si O O O O O Si O O O O Si O Si O Si O O Si O O O Si O O O Si O Si Si Si Si Si O O O O O O O O O Si Si Si Si O Si O Si Hf O O O Hf Hf O O O O O O Hf Hf O O O O O O O O O O O O O O O Hf Hf O O Hf Hf O O Hf Hf O O O Hf O O Hf Hf Hf O Hf O O O O O Hf O O Hf Hf O Hf O O O O Hf Hf O O Hf Hf O Pb Cs O O O Pb Pb Pb O Pb Pb O Cs O", "tags": "000100110111100000111011001101010000010101100100101111111100111110000000112212212121222121111221222222112111122221221122112121122211211112121112111111111111111", "positions_angstrom": [[3.497, 2.172, 6.413], [4.709, 10.22, 8.74], [0.591, 2.062, 8.775], [7.169, 2.343, 9.736], [2.102, 1.363, 6.424], [1.678, 7.81, 5.316], [0.761, 1.78, 10.36], [4.579, 4.481, 13.094], [9.574, 1.588, 8.432], [8.876, 0.613, 10.676], [6.996, 5.631, 10.003], [9.374, 5.472, 11.722], [5.697, 5.83, 10.996], [1.025, 2.388, 5.758], [9.637, 4.157, 6.506], [4.038, 8.484, 5.968], [7.383, 0.137, 8.382], [5.687, 0.768, 6.573], [4.942, 8.549, 10.78], [4.926, 5.952, 12.436], [10.205, 6.228, 10.508], [10.448, 8.305, 9.048], [5.564, 2.166, 10.136], [8.089, 4.799, 10.896], [1.365, 6.654, 7.696], [8.922, 6.267, 8.127], [7.763, 7.165, 9.945], [2.538, 8.343, 9.854], [2.509, 8.99, 6.074], [0.48, 9.934, 11.78], [2.26, 10.498, 5.548], [4.469, 3.117, 10.97], [4.19, 7.248, 8.344], [8.236, 1.189, 9.25], [9.948, 6.637, 5.781], [6.011, 10.142, 7.715], [7.526, 5.428, 6.087], [4.154, 8.614, 9.412], [5.747, 3.474, 6.488], [5.855, 10.186, 13.492], [4.978, 2.168, 7.028], [1.246, 2.267, 17.601], [10.285, 4.337, 12.404], [4.911, 2.234, 8.671], [9.001, 5.64, 6.635], [8.643, 4.708, 16.633], [5.216, 6.1, 6.448], [1.629, 1.094, 7.972], [0.572, 3.195, 13.245], [0.963, 3.523, 8.135], [2.791, 7.371, 13.767], [9.374, 7.088, 9.417], [5.774, 1.14, 12.829], [3.799, 3.176, 12.476], [5.406, 6.867, 15.221], [3.517, 6.741, 12.406], [5.883, 6.715, 13.551], [2.19, 3.269, 12.776], [6.573, 4.87, 8.541], [2.074, 9.091, 7.626], [6.931, 2.168, 13.102], [5.624, 0.883, 11.166], [8.919, 6.608, 12.758], [4.277, 1.814, 13.246], [10.335, 0.863, 11.407], [6.244, 4.941, 6.934], [4.938, 7.596, 6.976], [1.471, 7.997, 8.622], [6.199, 8.6, 7.248], [1.042, 6.544, 6.097], [1.518, 5.007, 5.813], [0.704, 3.779, 6.533], [9.024, 6.445, 17.676], [6.873, 0.021, 18.663], [6.39, 6.573, 22.869], [9.89, 4.05, 22.679], [8.488, 1.242, 19.063], [8.14, 5.457, 23.161], [8.135, 9.336, 24.615], [10.248, 4.694, 18.588], [6.39, 4.048, 22.677], [7.15, 6.078, 18.551], [2.889, 6.572, 22.871], [2.827, 5.409, 18.9], [4.639, 5.458, 23.161], [1.138, 0.21, 23.147], [8.142, 6.898, 24.681], [8.086, 5.323, 21.046], [9.888, 1.329, 22.861], [8.829, 8.182, 16.685], [5.057, 3.757, 18.683], [10.117, 2.171, 20.056], [7.887, 3.178, 19.117], [4.637, 9.337, 24.619], [4.639, 6.897, 24.684], [4.866, 5.482, 21.038], [6.386, 9.3, 22.666], [4.637, 4.084, 24.63], [9.889, 6.575, 22.859], [4.637, 1.642, 24.676], [9.89, 9.303, 22.664], [6.39, 8.047, 24.252], [9.603, 4.08, 20.477], [7.712, 8.163, 20.648], [2.889, 9.298, 22.665], [6.682, 4.112, 17.621], [3.733, 4.138, 20.043], [1.445, 7.968, 20.342], [6.445, 2.857, 16.171], [1.138, 5.458, 23.16], [9.89, 8.045, 24.246], [1.14, 4.084, 24.632], [1.138, 1.641, 24.678], [9.995, 10.112, 18.926], [2.889, 8.046, 24.252], [2.888, 1.324, 22.86], [0.342, 3.301, 14.86], [1.126, 6.278, 19.305], [9.889, 2.791, 24.259], [6.389, 2.79, 24.258], [1.216, 10.436, 21.035], [9.802, 8.918, 20.553], [8.138, 4.083, 24.634], [2.681, 2.484, 20.147], [2.887, 4.048, 22.676], [5.04, 8.14, 20.133], [0.608, 6.904, 17.382], [4.637, 0.208, 23.145], [1.134, 6.896, 24.682], [6.388, 1.325, 22.863], [10.182, 3.201, 16.83], [3.043, 9.256, 20.511], [8.139, 1.641, 24.68], [6.521, 6.534, 20.41], [0.81, 5.14, 20.955], [5.878, 8.248, 15.838], [5.858, 5.537, 16.008], [1.138, 9.336, 24.618], [1.411, 1.283, 19.397], [8.139, 0.211, 23.146], [2.709, 8.986, 13.68], [9.662, 7.204, 19.482], [6.345, 9.7, 20.459], [2.889, 2.79, 24.255], [1.306, 6.778, 13.915], [7.325, 9.818, 16.229], [3.853, 0.243, 16.047], [3.754, 6.912, 15.025], [8.245, 0.133, 20.94], [10.406, 1.779, 12.76], [2.78, 10.106, 11.824], [10.19, 8.181, 13.629], [0.423, 9.11, 17.031], [9.097, 1.634, 17.157], [7.254, 3.933, 14.405], [6.795, 8.778, 12.004], [4.597, 0.065, 21.027], [3.119, 4.274, 16.155], [2.617, 10.199, 18.824]]}, "structure_after_r2SCAN": {"cell_angstrom": [10.5, 10.5, 30.0], "elements": "O O Si O Si O O O O O Si Si O O O O O O O Si O O Si O O O O O Si O O O O Si O Si O Si O O Si O O O Si O O O Si O Si Si Si Si Si O O O O O O O O O Si Si Si Si O Si O Si Hf O O O Hf Hf O O O O O O Hf Hf O O O O O O O O O O O O O O O Hf Hf O O Hf Hf O O Hf Hf O O O Hf O O Hf Hf Hf O Hf O O O O O Hf O O Hf Hf O Hf O O O O Hf Hf O O Hf Hf O Pb Cs O O O Pb Pb Pb O Pb Pb O Cs O", "tags": "000100110111100000111011001101010000010101100100101111111100111110000000112212212121222121111221222222112111122221221122112121122211211112121112111111111111111", "positions_angstrom": [[3.497, 2.172, 6.413], [4.709, 10.22, 8.74], [0.591, 2.062, 8.775], [7.203, 2.374, 9.691], [2.102, 1.363, 6.424], [1.678, 7.81, 5.316], [0.776, 1.791, 10.342], [4.62, 4.563, 13.017], [9.574, 1.588, 8.432], [8.887, 0.614, 10.667], [7.009, 5.652, 9.965], [9.398, 5.363, 11.635], [5.705, 5.863, 10.92], [1.025, 2.388, 5.758], [9.637, 4.157, 6.506], [4.038, 8.484, 5.968], [7.383, 0.137, 8.382], [5.687, 0.768, 6.573], [4.989, 8.534, 10.748], [4.943, 6.032, 12.349], [10.204, 6.261, 10.508], [10.448, 8.305, 9.048], [5.616, 2.186, 10.1], [8.104, 4.769, 10.782], [1.365, 6.654, 7.696], [8.922, 6.267, 8.127], [7.77, 7.185, 9.931], [2.547, 8.345, 9.845], [2.509, 8.99, 6.074], [0.539, 9.885, 11.616], [2.26, 10.498, 5.548], [4.608, 3.201, 10.913], [4.19, 7.248, 8.344], [8.236, 1.189, 9.25], [9.948, 6.637, 5.781], [6.011, 10.142, 7.715], [7.526, 5.428, 6.087], [4.16, 8.617, 9.41], [5.747, 3.474, 6.488], [5.729, 10.138, 13.376], [4.978, 2.168, 7.028], [1.462, 2.231, 17.134], [10.362, 4.165, 12.082], [4.911, 2.234, 8.671], [9.001, 5.64, 6.635], [8.837, 4.724, 16.194], [5.216, 6.1, 6.448], [1.629, 1.094, 7.972], [0.694, 3.154, 13.027], [0.963, 3.523, 8.135], [2.798, 7.32, 13.749], [9.372, 7.102, 9.411], [5.822, 1.109, 12.746], [3.906, 3.234, 12.385], [5.514, 6.927, 15.094], [3.53, 6.805, 12.339], [5.928, 6.827, 13.404], [2.294, 3.257, 12.562], [6.573, 4.87, 8.541], [2.074, 9.091, 7.626], [7.114, 1.957, 13.027], [5.632, 0.891, 11.09], [8.935, 6.326, 12.817], [4.413, 1.917, 13.195], [10.38, 0.813, 11.352], [6.244, 4.941, 6.934], [4.938, 7.596, 6.976], [1.471, 7.997, 8.622], [6.199, 8.6, 7.248], [1.042, 6.544, 6.097], [1.518, 5.007, 5.813], [0.704, 3.779, 6.533], [9.298, 6.474, 17.182], [7.147, 0.03, 18.149], [6.682, 6.631, 22.358], [10.182, 4.108, 22.168], [8.752, 1.265, 18.593], [8.432, 5.516, 22.65], [8.428, 9.395, 24.104], [10.525, 4.756, 18.111], [6.682, 4.106, 22.166], [7.434, 6.13, 18.095], [3.181, 6.63, 22.359], [3.117, 5.461, 18.456], [4.931, 5.516, 22.65], [1.43, 0.268, 22.636], [8.435, 6.956, 24.17], [8.383, 5.375, 20.541], [10.181, 1.387, 22.35], [9.137, 8.139, 16.069], [5.309, 3.766, 18.397], [10.389, 2.216, 19.551], [8.19, 3.216, 18.662], [4.929, 9.396, 24.108], [4.932, 6.955, 24.173], [5.125, 5.576, 20.562], [6.679, 9.359, 22.154], [4.93, 4.142, 24.119], [10.182, 6.633, 22.348], [4.929, 1.7, 24.164], [10.182, 9.362, 22.152], [6.682, 8.105, 23.74], [9.892, 4.12, 20.014], [7.985, 8.21, 20.152], [3.181, 9.356, 22.154], [6.874, 4.171, 17.29], [3.923, 4.203, 19.691], [1.722, 7.998, 19.882], [6.568, 2.875, 15.876], [1.43, 5.516, 22.649], [10.182, 8.104, 23.735], [1.432, 4.142, 24.121], [1.431, 1.699, 24.167], [10.264, 10.152, 18.434], [3.181, 8.105, 23.741], [3.18, 1.383, 22.348], [0.521, 3.416, 14.603], [1.409, 6.336, 18.81], [10.181, 2.849, 23.748], [6.681, 2.848, 23.746], [1.466, 10.461, 20.541], [10.116, 8.959, 20.062], [8.43, 4.142, 24.122], [2.937, 2.5, 19.634], [3.18, 4.106, 22.165], [5.296, 8.196, 19.634], [0.902, 6.96, 16.908], [4.93, 0.267, 22.634], [1.426, 6.955, 24.17], [6.681, 1.383, 22.352], [10.365, 3.224, 16.5], [3.352, 9.26, 20.024], [8.431, 1.7, 24.168], [6.801, 6.582, 19.942], [1.127, 5.164, 20.449], [6.05, 8.277, 15.72], [5.994, 5.552, 15.768], [1.43, 9.394, 24.106], [1.663, 1.29, 18.926], [8.431, 0.27, 22.635], [2.575, 8.925, 13.712], [9.942, 7.263, 18.976], [6.624, 9.734, 19.971], [3.181, 2.849, 23.744], [1.374, 6.59, 13.867], [7.596, 9.842, 15.83], [4.324, 0.523, 16.042], [3.859, 6.941, 14.949], [8.508, 0.191, 20.44], [10.545, 1.679, 12.734], [2.787, 10.072, 11.895], [10.205, 7.966, 13.568], [0.81, 9.176, 16.564], [9.292, 1.622, 16.677], [7.367, 3.91, 14.118], [6.826, 8.764, 11.987], [4.872, 0.113, 20.507], [3.324, 4.198, 15.86], [2.838, 10.169, 18.338]]}, "run_times": ["melt and quench of 2 cells with the learned potential PET-MAD, 64 runs (159 atoms): 3,173 to 6,071 s each on 4 vCPUs (AMD EPYC).", "r²SCAN relaxation, 127 runs (159 atoms): 117 to 1,198 s each on 16 vCPUs (AMD EPYC, Intel Xeon).", "HSE06 single point, 4 runs (159 atoms): 474 to 796 s each on 16 vCPUs (AMD EPYC, Intel Xeon)."]}